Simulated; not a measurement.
{"formula": "SrIrAl", "space_group": "Pbcm", "property": "electric field gradients and quadrupole couplings", "method": {"name": "r²SCAN", "program": "dft", "known_error": "These runs use's own PAW data, which differ from the ground state's."}, "notes": ["The gradients are for atoms at rest. Vzz is the tensor's principal value of largest size. A coupling is the size of eQVzz/h, for the isotope's tabulated quadrupole moment Q (Stone, IAEA, INDC(NDS)-0833, 2021).", "Spin–orbit coupling is left out, which can move the gradients at and beside Ir. In our tests it moved some heavy elements' by next to nothing, and Bi's in Bi₂Se₃ by over half."], "caution": "Some of these results are doubtful; see the notes after them.", "values": {"sites": {"Sr": {"Vzz_1e21_V_per_m2": -7.81, "asymmetry": 0.5, "isotope": "87Sr", "quadrupole_coupling_size_MHz": 57.6, "highest_NQR_line_MHz": 9.4}, "Ir": {"Vzz_1e21_V_per_m2": 16.9, "asymmetry": 0.21, "Vzz_axis": "at 63° to its shortest bond (to Al)", "isotope": "191Ir", "quadrupole_coupling_size_MHz": 334, "highest_NQR_line_MHz": 168}, "Al": {"Vzz_1e21_V_per_m2": -2.8, "asymmetry": 0.68, "isotope": "27Al", "quadrupole_coupling_size_MHz": 9.93, "highest_NQR_line_MHz": 2.77}}}, "structure": {"cell": {"a": 6.091, "b": 7.518, "c": 5.817}, "sites": [["Sr", "4d", 0.1329, 0.0947, 0.25], ["Ir", "4d", 0.3756, 0.4842, 0.25], ["Al", "4c", 0.5792, 0.25, 0]], "relaxed_in": "r²SCAN", "starting_structure": "a calculated one from the Alexandria database"}, "ground_state": {"method": "r²SCAN", "program": "dft", "energy_above_hull_meV_per_atom": null, "magnetic_order": "none"}, "notes_on_the_results": {"notes": ["By Löwdin's projections in the DFT code, Ir's d orbitals hold 8.30 electrons, and dxy + dx²−y² − (dxz + dyz)/2 − dz² is −0.15, with z along the axis of Vzz. These counts move charge from anions to cations, so they compare only between sites with like neighbours, and to about 0.03 electron. A positive imbalance makes Vzz more positive, but uneven p orbitals, which aren't counted, often outweigh it.", "The gradient at Ir is less sure than the known error says.", "At Sr and Al, a coarser mesh of k-points may change the gradient by up to a quarter, or by 0.04 × 10²¹ V/m² where it is small.", "The remaining notes are on the crystal's structure and ground state.", "We don't give the energy above the hull, which is in doubt."]}, "run_times": {"this_property": ["r²SCAN single point with electric field gradients (12 atoms, 672 k-points): 92 s on 4 vCPUs (Intel Xeon).", "r²SCAN single point with electric field gradients on a coarser k-mesh as a check (12 atoms, 350 k-points): 43 s on 4 vCPUs (Intel Xeon).", "r²SCAN single point (12 atoms, 350 k-points): 19 s on 16 vCPUs (Intel Xeon).", "Together these used 14 vCPU-minutes."]}}